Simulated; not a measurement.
{"formula": "Mg14ZnNiO16", "space_group": "P4/mmm", "property": "infrared spectrum", "method": {"name": "r²SCAN+U (U = 2.4 eV on Ni), from the harmonic vibrations at Γ and the Born charges, with those charges from Berry phases, and with the electronic permittivity in HSE06", "program": "dft", "known_error": "In our tests of r²SCAN on 200 measured infrared and Raman lines of 41 crystals, half of the frequencies were within 1.6% and nine in ten within 7%, soft ones worst, but no intensity was compared with a measurement; none of those tests was on a magnet."}, "notes": ["In our tests HSE06's electronic permittivity was 5% below the measured one in MnO, and 7 to 25% below PBEsol+U's in four oxides.", "Only a few kinds of bond are examined in naming a mode's motion, so it may also stretch others.", "The magnetic order has less symmetry than the atoms, and the modes are averaged over its domains, so any splitting that it causes is left out.", "The lines are at their harmonic, transverse frequencies. Stability away from Γ wasn't calculated. Intensities are areas, averaged over directions and for a mole of the formula as it's written. A relative one has the largest as 100, and is null where symmetry forbids the line. Brackets give the direction of the field that is absorbed. Only the main shares of the kinetic energy are given.", "The remaining notes are on the crystal's structure and ground state.", "In our tests on oxides of divalent Mn or Ni, the gap in r²SCAN with a U was mostly too narrow, by up to 1.8 eV.", "r²SCAN+U can choose the wrong magnetic order, or give one to a crystal that really has none."], "values": {"infrared_active_lines": 30, "strongest_line_cm-1": 401, "its_intensity_km_per_mol": 9279, "total_intensity_km_per_mol": 19061, "highest_polar_longitudinal_frequency_cm-1": 707, "lines": [{"frequency_cm-1": 156, "symmetry": "A2u (∥ c)", "relative_intensity": 0, "raman_active": false, "kinetic_energy": "Zn 65%, Ni 18%"}, {"frequency_cm-1": 166, "symmetry": "Eu (⊥ c)", "relative_intensity": 0, "raman_active": false, "kinetic_energy": "Zn 69%"}, {"frequency_cm-1": 206, "symmetry": "Eu (⊥ c)", "relative_intensity": 0, "raman_active": false, "kinetic_energy": "Ni 54%, Mg 25%"}, {"frequency_cm-1": 207, "symmetry": "A2u (∥ c)", "relative_intensity": 0, "raman_active": false, "kinetic_energy": "Ni 55%, Zn 18%, Mg 16%"}, {"frequency_cm-1": 208, "symmetry": "B2g", "relative_intensity": null, "raman_active": true, "kinetic_energy": "Mg 71%, O 29%"}, {"frequency_cm-1": 215, "symmetry": "Eg", "relative_intensity": null, "raman_active": true, "kinetic_energy": "Mg 72%, O 28%"}, {"frequency_cm-1": 216, "symmetry": "B2u", "relative_intensity": null, "raman_active": false, "kinetic_energy": "Mg 73%, O 27%"}, {"frequency_cm-1": 221, "symmetry": "A2g", "relative_intensity": null, "raman_active": false, "kinetic_energy": "Mg 72%, O 28%"}, {"frequency_cm-1": 263, "symmetry": "B1g", "relative_intensity": null, "raman_active": true, "kinetic_energy": "Mg 92%"}, {"frequency_cm-1": 267, "symmetry": "A2g", "relative_intensity": null, "raman_active": false, "kinetic_energy": "Mg 92%"}, {"frequency_cm-1": 273, "symmetry": "Eu (⊥ c)", "relative_intensity": 0, "raman_active": false, "kinetic_energy": "Mg 54%, O 21%, Ni 17%"}, {"frequency_cm-1": 278, "symmetry": "Eu (⊥ c)", "relative_intensity": 0, "raman_active": false, "kinetic_energy": "Mg 82%, O 15%"}, {"frequency_cm-1": 287, "symmetry": "B2u", "relative_intensity": null, "raman_active": false, "kinetic_energy": "Mg 84%, O 16%"}, {"frequency_cm-1": 287, "symmetry": "Eu (⊥ c)", "relative_intensity": 0, "raman_active": false, "kinetic_energy": "Mg 83%, O 17%"}, {"frequency_cm-1": 302, "symmetry": "A2u (∥ c)", "relative_intensity": 0, "raman_active": false, "kinetic_energy": "Mg 85%"}, {"frequency_cm-1": 314, "symmetry": "A2u (∥ c)", "relative_intensity": 0, "raman_active": false, "kinetic_energy": "Mg 66%, O 17%"}, {"frequency_cm-1": 316, "symmetry": "Eg", "relative_intensity": null, "raman_active": true, "kinetic_energy": "Mg 88%"}, {"frequency_cm-1": 323, "symmetry": "B1g", "relative_intensity": null, "raman_active": true, "kinetic_energy": "Mg 70%, O 30%"}, {"frequency_cm-1": 325, "symmetry": "B1u", "relative_intensity": null, "raman_active": false, "kinetic_energy": "Mg 91%"}, {"frequency_cm-1": 329, "symmetry": "A1g", "relative_intensity": null, "raman_active": true, "kinetic_energy": "Mg 72%, O 28%"}, {"frequency_cm-1": 334, "symmetry": "Eu (⊥ c)", "relative_intensity": 0, "raman_active": false, "kinetic_energy": "Mg 77%, O 22%"}, {"frequency_cm-1": 340, "symmetry": "A1g", "relative_intensity": null, "raman_active": true, "kinetic_energy": "Mg 100%"}, {"frequency_cm-1": 347, "symmetry": "B1g", "relative_intensity": null, "raman_active": true, "kinetic_energy": "Mg 99%"}, {"frequency_cm-1": 363, "symmetry": "B1g", "relative_intensity": null, "raman_active": true, "kinetic_energy": "O 90%"}, {"frequency_cm-1": 364, "symmetry": "Eu (⊥ c)", "relative_intensity": 4, "raman_active": false, "kinetic_energy": "O 71%, Mg 26%"}, {"frequency_cm-1": 367, "symmetry": "Eu (⊥ c)", "relative_intensity": 0, "raman_active": false, "kinetic_energy": "Mg 96%"}, {"frequency_cm-1": 372, "symmetry": "A2g", "relative_intensity": null, "raman_active": false, "kinetic_energy": "O 85%, Mg 15%", "motion": "stretches Mg–O"}, {"frequency_cm-1": 374, "symmetry": "B2u", "relative_intensity": null, "raman_active": false, "kinetic_energy": "Mg 98%"}, {"frequency_cm-1": 375, "symmetry": "B2g", "relative_intensity": null, "raman_active": true, "kinetic_energy": "Mg 98%"}, {"frequency_cm-1": 377, "symmetry": "Eg", "relative_intensity": null, "raman_active": true, "kinetic_energy": "Mg 99%"}, {"frequency_cm-1": 381, "symmetry": "A2g", "relative_intensity": null, "raman_active": false, "kinetic_energy": "Mg 91%"}, {"frequency_cm-1": 382, "symmetry": "Eu (⊥ c)", "relative_intensity": 29, "raman_active": false, "kinetic_energy": "O 49%, Mg 47%"}, {"frequency_cm-1": 388, "symmetry": "A2u (∥ c)", "relative_intensity": 57, "raman_active": false, "kinetic_energy": "O 59%, Mg 39%", "motion": "stretches Mg–O"}, {"frequency_cm-1": 401, "symmetry": "Eu (⊥ c)", "relative_intensity": 100, "raman_active": false, "kinetic_energy": "Mg 52%, O 48%", "motion": "stretches Mg–O"}, {"frequency_cm-1": 410, "symmetry": "A2u (∥ c)", "relative_intensity": 3, "raman_active": false, "kinetic_energy": "O 71%, Mg 25%"}, {"frequency_cm-1": 413, "symmetry": "B2g", "relative_intensity": null, "raman_active": true, "kinetic_energy": "Mg 61%, O 39%", "motion": "stretches Mg–O"}, {"frequency_cm-1": 416, "symmetry": "A2u (∥ c)", "relative_intensity": 7, "raman_active": false, "kinetic_energy": "Mg 90%"}, {"frequency_cm-1": 417, "symmetry": "A1g", "relative_intensity": null, "raman_active": true, "kinetic_energy": "Mg 77%, O 23%"}, {"frequency_cm-1": 419, "symmetry": "B2g", "relative_intensity": null, "raman_active": true, "kinetic_energy": "O 63%, Mg 37%", "motion": "stretches Mg–O"}, {"frequency_cm-1": 419, "symmetry": "Eg", "relative_intensity": null, "raman_active": true, "kinetic_energy": "O 72%, Mg 28%", "motion": "stretches Mg–O"}, {"frequency_cm-1": 420, "symmetry": "B2u", "relative_intensity": null, "raman_active": false, "kinetic_energy": "O 73%, Mg 27%", "motion": "stretches Mg–O"}, {"frequency_cm-1": 420, "symmetry": "Eu (⊥ c)", "relative_intensity": 0, "raman_active": false, "kinetic_energy": "O 51%, Mg 48%", "motion": "stretches Mg–O"}, {"frequency_cm-1": 423, "symmetry": "A2g", "relative_intensity": null, "raman_active": false, "kinetic_energy": "O 72%, Mg 28%", "motion": "stretches Mg–O"}, {"frequency_cm-1": 425, "symmetry": "Eu (⊥ c)", "relative_intensity": 0, "raman_active": false, "kinetic_energy": "Mg 68%, O 32%", "motion": "stretches Mg–O"}, {"frequency_cm-1": 437, "symmetry": "Eu (⊥ c)", "relative_intensity": 0, "raman_active": false, "kinetic_energy": "O 94%", "motion": "stretches Mg–O"}, {"frequency_cm-1": 437, "symmetry": "A2u (∥ c)", "relative_intensity": 0, "raman_active": false, "kinetic_energy": "O 87%"}, {"frequency_cm-1": 446, "symmetry": "Eu (⊥ c)", "relative_intensity": 0, "raman_active": false, "kinetic_energy": "O 84%, Mg 15%", "motion": "stretches Mg–O"}, {"frequency_cm-1": 446, "symmetry": "B1g", "relative_intensity": null, "raman_active": true, "kinetic_energy": "O 100%"}, {"frequency_cm-1": 447, "symmetry": "B2u", "relative_intensity": null, "raman_active": false, "kinetic_energy": "O 84%, Mg 16%", "motion": "stretches Mg–O"}, {"frequency_cm-1": 454, "symmetry": "A1g", "relative_intensity": null, "raman_active": true, "kinetic_energy": "O 99%"}, {"frequency_cm-1": 454, "symmetry": "Eu (⊥ c)", "relative_intensity": 0, "raman_active": false, "kinetic_energy": "O 89%", "motion": "stretches Mg–O"}, {"frequency_cm-1": 455, "symmetry": "A2u (∥ c)", "relative_intensity": 0, "raman_active": false, "kinetic_energy": "O 90%", "motion": "stretches Mg–O"}, {"frequency_cm-1": 455, "symmetry": "Eg", "relative_intensity": null, "raman_active": true, "kinetic_energy": "O 88%", "motion": "stretches Mg–O"}, {"frequency_cm-1": 461, "symmetry": "B1u", "relative_intensity": null, "raman_active": false, "kinetic_energy": "O 91%", "motion": "stretches Mg–O"}, {"frequency_cm-1": 486, "symmetry": "A2u (∥ c)", "relative_intensity": 0, "raman_active": false, "kinetic_energy": "O 97%"}, {"frequency_cm-1": 495, "symmetry": "Eu (⊥ c)", "relative_intensity": 0, "raman_active": false, "kinetic_energy": "O 96%", "motion": "stretches Mg–O"}, {"frequency_cm-1": 498, "symmetry": "B2g", "relative_intensity": null, "raman_active": true, "kinetic_energy": "O 98%", "motion": "stretches Mg–O"}, {"frequency_cm-1": 500, "symmetry": "Eg", "relative_intensity": null, "raman_active": true, "kinetic_energy": "O 99%", "motion": "stretches Mg–O"}, {"frequency_cm-1": 502, "symmetry": "B2u", "relative_intensity": null, "raman_active": false, "kinetic_energy": "O 99%", "motion": "stretches Mg–O"}, {"frequency_cm-1": 504, "symmetry": "A2g", "relative_intensity": null, "raman_active": false, "kinetic_energy": "O 99%", "motion": "stretches Mg–O"}, {"frequency_cm-1": 545, "symmetry": "Eu (⊥ c)", "relative_intensity": 0, "raman_active": false, "kinetic_energy": "O 99%"}, {"frequency_cm-1": 547, "symmetry": "A2u (∥ c)", "relative_intensity": 0, "raman_active": false, "kinetic_energy": "O 100%"}, {"frequency_cm-1": 580, "symmetry": "Eu (⊥ c)", "relative_intensity": 0, "raman_active": false, "kinetic_energy": "O 80%, Mg 18%"}, {"frequency_cm-1": 587, "symmetry": "B2g", "relative_intensity": null, "raman_active": true, "kinetic_energy": "O 70%, Mg 30%"}, {"frequency_cm-1": 598, "symmetry": "A1g", "relative_intensity": null, "raman_active": true, "kinetic_energy": "O 77%, Mg 23%"}, {"frequency_cm-1": 603, "symmetry": "Eu (⊥ c)", "relative_intensity": 0, "raman_active": false, "kinetic_energy": "O 73%, Mg 25%"}, {"frequency_cm-1": 627, "symmetry": "A1g", "relative_intensity": null, "raman_active": true, "kinetic_energy": "O 72%, Mg 28%"}, {"frequency_cm-1": 629, "symmetry": "B1g", "relative_intensity": null, "raman_active": true, "kinetic_energy": "O 71%, Mg 29%"}]}, "structure": {"cell": {"a": 8.413, "c": 4.208}, "sites": [["Mg", "2e", 0, 0.5, 0.5], ["Mg", "4k", 0.2505, 0.2505, 0.5], ["Mg", "4l", 0.2501, 0, 0], ["Mg", "4n", 0.251, 0.5, 0], ["Zn", "1b", 0, 0, 0.5], ["Ni", "1d", 0.5, 0.5, 0.5], ["O", "1a", 0, 0, 0], ["O", "1c", 0.5, 0.5, 0], ["O", "2f", 0, 0.5, 0], ["O", "4j", 0.25, 0.25, 0], ["O", "4m", 0.2532, 0, 0.5], ["O", "4o", 0.2492, 0.5, 0.5]], "relaxed_in": "r²SCAN+U (U = 2.4 eV on Ni)", "starting_structure": "a calculated one from the Materials Project"}, "ground_state": {"method": "r²SCAN+U", "program": "dft", "energy_above_hull_meV_per_atom": 7, "magnetic_order": "antiferromagnetic"}, "notes_on_the_results": {"notes": ["By symmetry, the optical modes are 6A1g + 6B1g + 6B2g + 6Eg, seen in Raman spectra alone; 11A2u + 19Eu, seen in infrared spectra alone; and 6A2g + 2B1u + 6B2u, seen in neither.", "The Born charges, as means over directions and each element's atoms, are 2.00 for Mg, 2.24 for Zn, 1.87 for Ni and −2.01 for O. A line's dipole needn't follow from the mean Born charges, since their principal values run from −2.53 to −1.69 for O."]}, "run_times": {"this_property": ["r²SCAN+U finite-difference Γ-point phonons with their ground state (64 atoms, 16 k-points, spin-polarised): 32 min on 16 vCPUs (Intel Xeon).", "r²SCAN+U single point with Berry-phase polarisation, 49 runs (64 atoms, 3×3×3 k-mesh, spin-polarised): 30 s to 2.6 min each on 16 vCPUs (Intel Xeon), summing to 56 min.", "HSE06 single point (64 atoms, 6 k-points, spin-polarised): 86 s on 16 vCPUs (Intel Xeon).", "HSE06 DFPT permittivity and Born charges with their ground state (64 atoms, 6 k-points, further k-points of its own for the field's response, spin-polarised): 20 min on 32 vCPUs (Intel Xeon).", "Together these used 35 vCPU-hours."]}}